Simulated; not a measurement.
{"film": "amorphous GeS₂", "guest": "Sb", "method": "Plane-wave PAW DFT in our DFT code, at Γ, in fixed periodic cells with one added atom of the guest. Many starts were proposed by a learned potential, and r²SCAN found every structure here, with a cutoff of 330 eV, coarse grids and a held total spin. Energies are single points at those structures, with a free spin and the program's search for lower electronic states, in r²SCAN, r²SCAN+rVV10 and PBEsol at 570 eV, and in HSE06 and DD-PBE0 at 510 eV. (The cutoffs are smooth, and the program's warnings quote their upper ends, 10% higher.) Another method may prefer another site, spin or path than r²SCAN's. DD-PBE0 is PBE0 with 1/ε∞ of exact exchange, here 0.23. A full shell with a wide gap was tested for a magnetic state only in r²SCAN. There is no spin–orbit coupling, and no thermal or zero-point term. A cell's highest filled and lowest empty Kohn–Sham levels are given where they lie at the guest, shifted for its images, which can put them outside the gap.", "cells": "The film is modelled by 6 periodic cells, with no surface, which were chosen from 10 for a low energy and a wide gap. First a learned NEP potential quenched them from the melt at a median rate of about 0.5 K/ps under 0.3 GPa, and the learned PET-MAD-S 1.6 annealed those. r²SCAN, in an earlier build of our DFT code, then aged each by keeping whichever of over 100 local disturbances lowered it, and r²SCAN+rVV10 relaxed it to zero stress. This record uses 2 of them. ", "check_against_measurements": "We found no measured energy of solution or charge level to check these against. In As₂Se₃, cells with Cu, Ag or Au are stablest at −1 at mid-gap, while tracers of all three drift as about +1 in the real glass. In HSE06, +1 lies under 0.1 eV higher (4% of the gap or less). The guest's Bader charge is nearly the same at both, so the glass holds the two further electrons. Ten ions' bonds in silica, two silicate glasses and As₂Se₃ were a mean of 3.7% from those in X-ray absorption, and mostly too long, which missed our mark of 3%. The measured ions have compensating charges nearby, which these lack, and six are in a glass of another composition.", "known_errors": "Cells scatter by a median 0.14 eV, and in 10 trials another seed's first search moved the stablest energy by a mean of 0.15 eV (each about 6% of a typical one), and at worst by 0.65 eV. In cells four times as large, 9 energies at charge +1 moved by a mean of 0.02 eV (about 1%), 16 at +2 by 0.10 eV (2%), and 10 at higher charges by 0.25 eV (5%), and at worst by 0.53 eV. About a tenth of charged sites have a potential that is centred away from the guest, and can be further off. VASP's r²SCAN, at the same structures, differed from 21 energies of solution by a mean of 0.04 eV (1.5%). A search twice as hard found a site over 0.1 eV lower for 16 of 81 charges, and ended that much higher for 3. Real films have rarer and deeper sites, and other defects, than a few small cells do, and their density may differ.", "film_alone": {"atoms_in_a_cell": {"Ge": 34, "S": 68}, "density_g_per_cm3": 2.77, "r²SCAN_permittivity_at_Γ_as_a_median_of_three_cells": {"static": 6.29, "optical": 4.33}, "flaws_summed_over_these_cells": {"Ge with 2 bonds": 3, "Ge with 3 bonds": 2}}, "definitions": "An energy of solution is that of moving one atom from its own crystal (rhombohedral Sb, relaxed in each semilocal method on a dense mesh), or from the vacuum, to the lowest site found in a cell. Any electrons go to or from the middle of that method's gap. A real contact sets another Fermi level, and each eV higher adds the charge × 1 eV, so a negative energy needn't mean that the metal dissolves. A charge is the whole cell's, and needn't be the guest's oxidation state. Its images are corrected by Kumagai and Oba's scheme. Charges from −1 to +4 were tried. A learned potential relaxed over 100 starts in a cell, in its voids and its bonds, and at each charge r²SCAN relaxed the lowest few and some others. The guest replaces no atom, so a slow reaction with the film could end lower. A charge has values only if r²SCAN leaves no loose electron, hole or spin in the film in at least half of the cells, though the film's own bonds may take up or give a pair of electrons. A level under 0 or over the gap lies in a band. Two of the film's atoms count as bonded up to 0.33 Å over their covalent radii's sum, unless both are Si, Ge, B or P and they share two or more N, O or C neighbours. A bond is listed as broken or made only if their distance also changes by over 0.5 Å, and a metal's contacts with metals, Si or Ge aren't listed.", "stablest_charge_at_mid-gap": {"r²SCAN": "−1", "r²SCAN+rVV10": "−1", "PBEsol": "−1", "HSE06": "−1", "DD-PBE0": "−1"}, "its_mean_energy_of_solution_eV": {"from_its_crystal": {"r²SCAN": -0.39, "r²SCAN+rVV10": -0.5, "PBEsol": -0.29}, "from_the_free_atom": {"r²SCAN": -2.93, "r²SCAN+rVV10": -3.29, "PBEsol": -3.39, "HSE06": -2.71, "DD-PBE0": -2.73}}, "references'_moments_μB": {"the_free_atom": 3.0}, "methods_agree_on": {"the_stablest_charge": true, "the_sign_from_its_crystal": true, "the_sign_from_the_free_atom": true}, "by_charge": {"−1": {"mean_from_its_crystal_eV": {"r²SCAN": -0.39, "r²SCAN+rVV10": -0.5, "PBEsol": -0.29}, "mean_from_the_free_atom_eV": {"r²SCAN": -2.93, "r²SCAN+rVV10": -3.29, "PBEsol": -3.39, "HSE06": -2.71, "DD-PBE0": -2.73}, "r²SCAN_lowest_sites": {"cell 1": {"from_its_crystal_eV": 0.17, "charge_correction_in_that_eV": 0.15, "film's_bonds_changed": {"broken": {"Ge–S": 1, "S–S": 1}}, "neighbours_Å": "S 2.46, S 2.47, Ge 2.69", "guest's_Bader_charge_e": 0.92, "cell's_moment_μB": 0, "atoms_within_3.6_Å_of_the_guest_xyz": "S -1.61 -0.86 -1.65; S 1.98 -0.91 -1.16; Ge -0.67 -2.20 1.40; S 1.52 2.61 -1.60; Ge 3.09 1.00 -1.34"}, "cell 2": {"from_its_crystal_eV": -0.95, "charge_correction_in_that_eV": 0.14, "film's_bonds_changed": {"broken": {"Ge–S": 3, "S–S": 1}, "made": {"Ge–S": 3}}, "neighbours_Å": "S 2.42, S 2.50, Ge 2.63", "guest's_Bader_charge_e": 0.98, "cell's_moment_μB": 0, "atoms_within_3.6_Å_of_the_guest_xyz": "S 0.45 -2.35 0.38; S -2.25 0.23 1.06; Ge 0.86 0.78 2.36; S -1.41 2.18 -1.81; S 0.40 -0.33 -3.29; Ge -2.98 -1.77 0.55; S -2.11 -2.43 -1.43"}}}, "0": {"mean_from_its_crystal_eV": {"r²SCAN": -0.12, "r²SCAN+rVV10": -0.25, "PBEsol": -0.1}, "mean_from_the_free_atom_eV": {"r²SCAN": -2.66, "r²SCAN+rVV10": -3.04, "PBEsol": -3.2, "HSE06": -2.49, "DD-PBE0": -2.5}, "r²SCAN_lowest_sites": {"cell 1": {"from_its_crystal_eV": 0.34, "film's_bonds_changed": {"broken": {"Ge–S": 1}}, "neighbours_Å": "S 2.57, Ge 2.64, S 2.97", "guest's_Bader_charge_e": 0.66, "cell's_moment_μB": 1.0, "guest's_Hirshfeld_moment_μB": 0.65, "highest_filled_level": {"share_on_the_guest": 0.51}, "lowest_empty_level": {"share_on_the_guest": 0.46}, "atoms_within_3.6_Å_of_the_guest_xyz": "S 2.04 -0.99 -1.22; Ge -0.20 -2.54 0.69; S -1.71 0.42 2.40; S 2.10 2.05 1.37; S -1.04 -1.32 -3.05; Ge 0.80 -2.43 -2.42"}, "cell 2": {"from_its_crystal_eV": -0.58, "film's_bonds_changed": {"broken": {"Ge–S": 3, "S–S": 1}, "made": {"Ge–S": 3}}, "neighbours_Å": "S 2.42, S 2.50, Ge 2.63", "guest's_Bader_charge_e": 0.99, "cell's_moment_μB": 1.0, "atoms_within_3.6_Å_of_the_guest_xyz": "S 0.45 -2.35 0.38; S -2.25 0.21 1.06; Ge 0.87 0.79 2.36; S -1.45 2.15 -1.81; S 0.42 -0.39 -3.32; Ge -2.98 -1.79 0.54; S -2.10 -2.46 -1.43"}}}, "+1": {"mean_from_its_crystal_eV": {"r²SCAN": 0.32, "r²SCAN+rVV10": 0.17, "PBEsol": 0.07}, "mean_from_the_free_atom_eV": {"r²SCAN": -2.22, "r²SCAN+rVV10": -2.62, "PBEsol": -3.03, "HSE06": -2.13, "DD-PBE0": -2.15}, "r²SCAN_lowest_sites": {"cell 1": {"from_its_crystal_eV": 0.6, "charge_correction_in_that_eV": 0.22, "film's_bonds_changed": {"broken": {"Ge–S": 1}}, "neighbours_Å": "S 2.53, S 2.67, Ge 2.74", "guest's_Bader_charge_e": 1.0, "cell's_moment_μB": 0, "atoms_within_3.6_Å_of_the_guest_xyz": "S 2.11 -1.02 -0.96; S 1.70 1.29 1.60; Ge -0.21 -2.56 0.95; S -0.99 -1.42 -2.57; S -1.66 0.21 2.67; Ge 0.89 -2.55 -2.12"}, "cell 2": {"from_its_crystal_eV": 0.03, "charge_correction_in_that_eV": 0.23, "film's_bonds_changed": {"broken": {"Ge–S": 1}}, "neighbours_Å": "S 2.45, S 2.55, Ge 2.69", "guest's_Bader_charge_e": 0.99, "cell's_moment_μB": 0, "lowest_empty_level": {"share_on_the_guest": 0.31}, "atoms_within_3.6_Å_of_the_guest_xyz": "S -1.46 1.91 0.49; S -1.52 -0.15 -2.04; Ge 1.52 1.32 -1.78; Ge -1.61 2.22 -1.74; S -1.60 -2.69 1.13; S 3.18 -1.30 0.87"}}}, "+3": {"mean_from_its_crystal_eV": {"r²SCAN": 2.79, "r²SCAN+rVV10": 2.65, "PBEsol": 2.45}, "mean_from_the_free_atom_eV": {"r²SCAN": 0.25, "r²SCAN+rVV10": -0.14, "PBEsol": -0.65, "HSE06": 0.41, "DD-PBE0": 0.4}, "r²SCAN_lowest_sites": {"cell 1": {"from_its_crystal_eV": 3.33, "charge_correction_in_that_eV": 1.6, "film's_bonds_changed": {"broken": {"Ge–S": 1}, "made": {"Ge–S": 1}}, "neighbours_Å": "S 2.53, S 2.61, Ge 2.69", "guest's_Bader_charge_e": 0.98, "cell's_moment_μB": 0, "atoms_within_3.6_Å_of_the_guest_xyz": "S 2.32 -0.72 -0.68; S -0.65 -1.20 -2.22; Ge 0.04 -2.41 1.19; S -1.34 0.42 2.94; Ge 1.27 -2.42 -1.83; S 2.15 1.90 2.10; S 1.30 1.81 -2.78"}, "cell 2": {"from_its_crystal_eV": 2.25, "charge_correction_in_that_eV": 1.3, "film's_bonds_changed": {"broken": {"S–S": 1}, "made": {"Ge–S": 1}}, "neighbours_Å": "S 2.43, S 2.43, S 2.69", "guest's_Bader_charge_e": 1.27, "cell's_moment_μB": 0, "atoms_within_3.6_Å_of_the_guest_xyz": "S 2.09 -0.76 0.97; S -0.82 -2.00 -1.10; S 0.22 1.13 -2.43; S -2.32 -0.08 2.42"}}}}, "charges_with_no_value": {"+2": "In r²SCAN a hole lies in the film, or in a new bond between its anions, in most or all of the cells.", "+4": "In r²SCAN a hole lies in the film, or in a new bond between its anions, in most or all of the cells."}, "doubts": ["Some of these results are doubtful; see the notes after them."], "notes_on_the_results": {"doubts": ["No lower charge than the stablest was tried.", "At charge −1 in cell 1, the guest binds to or undoes a flaw of the cell's own (Ge with 2 bonds), which may hold some of the charge, and may be rarer in a real film.", "At charge −1 in cell 2, the guest binds to or undoes a flaw of the cell's own (Ge with 3 bonds), which may hold some of the charge, and may be rarer in a real film.", "At charge 0 in cell 2, in r²SCAN, r²SCAN+rVV10 and PBEsol, a hole lies in the film, or in a new bond between its anions.", "At charge 0 in cell 2, in HSE06 and DD-PBE0, much of the spin lies in the film, away from the guest.", "At charge 0 in cell 2, the guest binds to or undoes a flaw of the cell's own (Ge with 3 bonds), which may hold some of the charge, and may be rarer in a real film.", "At charge +1 in cell 2, the guest binds to or undoes a flaw of the cell's own (Ge with 3 bonds), which may hold some of the charge, and may be rarer in a real film.", "At charge +3 in cell 1, the guest binds to or undoes a flaw of the cell's own (Ge with 2 bonds), which may hold some of the charge, and may be rarer in a real film.", "At charge +3 in cell 2, the guest binds to or undoes a flaw of the cell's own (Ge with 3 bonds), which may hold some of the charge, and may be rarer in a real film."]}, "run_times": ["the guest's starting places, by geometry alone, 2 runs: 11 s each on 4 vCPUs (AMD EPYC 9755).", "relaxations with a learned potential, and not DFT, 24 runs (103 atoms): 2 to 16 s each on one shared H100.", "relaxations at each charge, in r²SCAN at the searches' cutoff, in our DFT code, 2 runs (103 atoms): 167 to 170 s each on one H100.", "single points in r²SCAN, then r²SCAN+rVV10, then PBEsol, with the search for lower states, in our DFT code, 10 runs (102 to 103 atoms): 80 to 635 s each on 8 vCPUs (AMD EPYC, AMD EPYC 9755).", "single points in HSE06, then DD-PBE0, with the search for lower states, in our DFT code, 2 runs (102 atoms): 15 to 22 s each on one H200.", "single points in HSE06, then DD-PBE0, with the search for lower states, in our DFT code, 8 runs (103 atoms): 28 to 52 s each on one H100.", "relaxations of the film with the guest taken out, in r²SCAN at the searches' cutoff, in our DFT code, 2 runs (102 atoms): 1,203 to 1,215 s each on 4 vCPUs (AMD EPYC 9755).", "single points in r²SCAN, with the search for lower states, in our DFT code, 2 runs (102 atoms): 107 to 523 s each on 8 vCPUs (AMD EPYC 9755).", "the free atom in r²SCAN, in our DFT code (1 atoms): 38 s on 8 vCPUs (AMD EPYC).", "the free atom in r²SCAN+rVV10, in our DFT code (1 atoms): 64 s on 8 vCPUs (AMD EPYC).", "the free atom in PBEsol, in our DFT code (1 atoms): 25 s on 8 vCPUs (AMD EPYC).", "the free atom in HSE06, in our DFT code (1 atoms): 30 s on 8 vCPUs (AMD EPYC).", "the free atom in DD-PBE0, in our DFT code (1 atoms): 101 s on 8 vCPUs (Intel Xeon).", "the guest's own crystal, relaxed in r²SCAN, in our DFT code (2 atoms): 23 s on 8 vCPUs (AMD EPYC).", "the guest's own crystal, relaxed in r²SCAN+rVV10, in our DFT code (2 atoms): 21 s on 8 vCPUs (AMD EPYC).", "the guest's own crystal, relaxed in PBEsol, in our DFT code (2 atoms): 15 s on 8 vCPUs (AMD EPYC)."]}